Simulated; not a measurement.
{"formula": "Ba4SrPd2", "space_group": "Ima2", "property": "relaxed structure and formation energy", "method": {"name": "r²SCAN", "program": "dft", "known_error": "On alloys and other crystals with few anions or none in our tests, it missed measured formation enthalpies by 0.05 eV per atom and volumes by 1.5% on average. Its competing phases and elements may have used any of our builds. Put on one zero, their energies agreed within 0.13 meV per atom in nine of ten, but about one magnetic run in fifty ended in another state."}, "notes": ["A learned potential took the relaxation's first steps, and DFT finished it. No distortion of lower symmetry was looked for, except any that an order of spins or orbitals brings, so the crystal may be unstable against one.", "The hull is built from a list of measured and predicted phases of these elements, in the same method. Most of those were relaxed by a learned potential and then loosely by DFT, which in a few left the potential's cell as it was.", "In our tests the cohesive energies of 22 transition metals missed by 0.4 eV per atom on average, and a compound carries its elements' errors in proportion.", "The states at the Fermi level are averaged over about 0.1 eV.", "A label such as Ba1 counts that element's sites, in the structure's order.", "The formation energy is relative to bcc Ba, fcc Sr (ferromagnetic in r²SCAN, unlike the real metal; the moments lower that metal by about 8 meV per Sr atom) and fcc Pd (ferromagnetic in r²SCAN, unlike the real metal; the moments lower that metal by about 10 meV per Pd atom).", "Our list of phases has no other structure of this formula, so none was compared."], "structure": {"cell": {"a": 8.728, "b": 19.23, "c": 7.578}, "sites": [["Ba", "4b", 0.25, 0.0069, 0], ["Ba", "4b", 0.25, 0.1145, 0.4866], ["Ba", "8c", 0.0033, 0.692, 0.5241], ["Sr", "4b", 0.25, 0.5937, 0.9833], ["Pd", "4a", 0, 0, 0.2853], ["Pd", "4b", 0.25, 0.2426, 0.7647]], "relaxed_in": "r²SCAN", "before_relaxation": {"source": "a calculated one from the Alexandria database", "space_group": "Ima2", "cell": {"a": 8.805, "b": 19.292, "c": 7.56}, "sites": [["Ba", "4b", 0.25, 0.0055, 0], ["Ba", "4b", 0.25, 0.1139, 0.4918], ["Ba", "8c", 0.0042, 0.69, 0.5298], ["Sr", "4b", 0.25, 0.597, 0.986], ["Pd", "4a", 0, 0, 0.2973], ["Pd", "4b", 0.25, 0.2428, 0.7698]]}}, "values": {"formation_energy_eV_per_atom": -0.329, "energy_above_hull_meV_per_atom": 74, "cohesive_energy_eV_per_atom": 2.92, "band_gap_eV": 0.0, "states_at_fermi_level_per_eV_per_atom": 0.67, "unenhanced_sommerfeld_coefficient_mJ_per_K2_per_mol_of_atoms": 1.58, "density_g_per_cm3": 4.44, "volume_Å3_per_atom": 45.42, "magnetic_order": "none", "dimensions_of_bonding": 3, "is_polar": true, "nearest_neighbours_Å": {"Ba–Pd": 3.07, "Sr–Pd": 3.2}, "neighbours": {"Ba1": "2 Pd at 3.07 Å (90° apart)", "Ba2": "4 Pd (1 at 3.22, 1 at 3.24 and 2 at 3.45 Å) and 1 Sr at 4.00 Å", "Ba3": "2 Pd at 3.11 and 3.13 Å (75° apart)", "Sr": "2 Pd at 3.20 Å (86° apart) and 1 Ba at 4.00 Å", "Pd1": "4 Ba (2 at 3.07 and 2 at 3.45 Å) and 2 Sr at 3.20 Å", "Pd2": "6 Ba at 3.11 to 3.24 Å [octahedron, angles 86 to 100°]"}, "shortest_distances_of_other_pairs_Å": {"Pd–Pd": 3.8}, "lowest_mixture_of_other_formulas": [{"formula": "Ba2SrPd", "space_group": "Immm", "share_of_atoms": 0.571, "formation_energy_eV_per_atom": -0.367, "structure_is_from": "Alexandria"}, {"formula": "Ba2Pd", "space_group": "R3m", "share_of_atoms": 0.429, "formation_energy_eV_per_atom": -0.452, "structure_is_from": "OQMD"}], "energy_above_that_mixture_meV_per_atom": 74}, "notes_on_the_results": {"notes": ["No moments survive from a start with parallel spins."]}, "run_times": {"relaxation_and_ground_state": ["The learned potential PET-MAD, first guess at the structure, which DFT may not use (14 atoms): 12 s on 4 vCPUs (AMD EPYC).", "r²SCAN single point, 2 runs (14 atoms): 34 s (48 k-points, light settings) and 1.8 min (16 k-points, spin-polarised) on 4 vCPUs (Intel Xeon).", "r²SCAN single point (14 atoms, 48 k-points, spin-polarised, light settings): 38 s on 16 vCPUs (Intel Xeon).", "r²SCAN relaxation, 2 runs (14 atoms): 24 s (147 k-points, 2 steps) and 55 s (75 k-points, 6 steps) on 16 vCPUs (Intel Xeon).", "r²SCAN single point with band energies (14 atoms, 72 k-points, bands at 78 k-points): 35 s on 16 vCPUs (Intel Xeon).", "Together these used 51 vCPU-minutes."]}}